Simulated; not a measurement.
{"formula": "BaAgCuF6", "space_group": "P312", "property": "refractive index and optical absorption", "method": {"name": "r²SCAN by independent particles, moved to HSE06's gap, without excitons, local fields, phonons or spin–orbit coupling", "program": "dft", "known_error": "We have no test on magnets, and in our tests on 54 other crystals with direct gaps over 1.2 eV, it missed the refractive index measured below the gap by 3% on average."}, "notes": ["HSE06 can hold up moments and open a false gap in a compound of more than divalent copper that is really a metal.", "The onsets share the error of HSE06's gap. In our tests on 44 magnetic insulators of 3d metals, HSE06 missed the measured gap, mostly an edge of absorption, by 0.7 eV on average, and was usually too wide.", "Coordinates of k are in the reciprocal axes of the conventional cell.", "The remaining notes are on the crystal's structure and ground state.", "r²SCAN can choose the wrong magnetic order, or give one to a crystal that really has none."], "caution": "Some of these results are doubtful; see the notes after them.", "values": {"refractive_index_at_long_wavelengths": 1.93, "electronic_permittivity": 3.79, "refractive_index_at_589_nm": 0.75, "refractive_index_at_589_nm_by_polarisation": {"across c": 0.35, "along c": 1.56}, "birefringence_at_long_wavelengths": 0.464, "birefringence_at_589_nm": 1.218, "abbe_number": null, "onset_of_direct_absorption_at_1_per_μm_eV": 1.46, "onset_above_band_gap_eV": 0.04, "onset_of_direct_absorption_at_10_per_μm_eV": 1.53, "direct_absorption_at_589_nm_per_μm": 0, "efficiency_of_an_ideal_solar_cell_0.5_μm_thick_by_direct_absorption_percent": 17.3}, "structure": {"cell": {"a": 5.765, "c": 5.201}, "sites": [["Ag", "1a", 0, 0, 0], ["Ba", "1d", "1/3", "2/3", 0.5], ["Cu", "1e", "2/3", "1/3", 0], ["F", "6l", 0.3899, 0.0623, 0.7923]], "relaxed_in": "r²SCAN", "starting_structure": "a calculated one from the Alexandria database"}, "ground_state": {"method": "r²SCAN", "program": "dft", "energy_above_hull_meV_per_atom": 61, "magnetic_order": "ferromagnetic", "kind_of_order_is_decided_in_this_method": false}, "notes_on_the_results": {"notes": ["Every transition is moved up by 1.01 eV, which makes the least direct gap 1.46 eV, as in HSE06. The band gap in HSE06 is 1.42 eV, and without phonons nothing is absorbed between the two.", "The transition across r²SCAN's least direct gap, at a point near k = (0.33, 0.33, 0.01), is weak: its Kane energy 2|p|²/m is 0.06 eV, as a mean over polarisations (0.08 across c and 0.00 along c). No transition at that point up to 3.0 eV higher has a mean Kane energy of 1 eV. But absorption is strong just above that gap, so the transition across the least direct gap doesn't describe the edge.", "The polarisations' onsets lie close together: their spread, from where one reaches 1 per μm to where all do, is 0.06 eV.", "Up to 8 eV, the mean ε₂, smoothed, has peaks of 10 at 1.6 eV, 0.56 at 2.6 eV, 3.2 at 4.7 eV and 2.5 at 6.1 eV.", "Light of 589 nm lies above the direct gap, so the index there is the real part of a complex one, which we haven't tested and which can change fast with the wavelength. The mean index rises by 1.0615 from 656 to 486 nm, for an Abbe number of -0.2, which doesn't count, since the crystal absorbs at or near those wavelengths.", "The mean indices, the absorption, its onsets and the efficiency are from n and k averaged over the three principal polarisations, whose permittivities are the eigenvalues of the complex tensor. The electronic permittivity is the mean of those eigenvalues in the static limit, and so needn't be the mean index squared. At 589 nm the three polarisations have indices of 0.35, 0.35 and 1.56. Strong transitions at lower photon energies push at least one polarisation's ε₁ near or below zero there. Local fields and those transitions' lifetimes would move and weaken that resonance, so the values at this wavelength are only rough.", "Sunlight (AM1.5G) offers 31.9 mA/cm² above the band gap of 1.42 eV, of which a film 500 nm thick on a mirror, with no reflection at its front, absorbs 16.9. With only the radiative loss of a perfect absorber with that gap, a film's efficiency would be 17.3%. That is as uncertain as the absorption near the edge.", "At photon energies where a polarisation has a negative ε₁ and an ε₂ under 0.05, it reflects light and hardly absorbs it, so its k counts as zero in the absorption, the onsets and the efficiency. That holds for a uniform film, and for these smeared lines, which have no far tails. Lines with tails could absorb much of that light, and so could a film of very fine grains, unless all three ε₁ are negative. Counting that k would raise the efficiency from 17.3 to 22.2%. Part of the solar current comes from photon energies at which a polarisation has a negative ε₁, and a flat face would reflect over 90% of its light. Leaving those k out would lower the efficiency from 17.3 to 15.3%.", "The shift exceeds the gap that it corrects, so the strength of the absorption near the edge is uncertain. Where that absorption is strong, the index is uncertain too, even at long wavelengths. In a magnet one shift for all transitions is crude, and those within an ion's own shell, which colour many such crystals, are missing.", "The remaining notes are on the crystal's structure and ground state.", "The magnetic order is undecided, since the lowest states are too close to rank with confidence.", "The gap depends on the order: in r²SCAN and on the same k-points, another state, with opposed spins and no net moment, has a gap that is 0.06 eV wider.", "Without a U, the gap in r²SCAN of a compound with moments on an open d shell can be several times too narrow."]}, "run_times": {"this_property": ["HSE06 single point with band energies (9 atoms, 4×4×4 k-mesh, bands at 4 k-points, spin-polarised): 45 s on 16 vCPUs (AMD EPYC).", "r²SCAN single point with independent-particle optics, 2 runs (9 atoms, 392 k-points, spin-polarised): 76 s (1 k-point for the optics, 17 empty bands) and 19 min (36 empty bands) on 4 vCPUs (AMD EPYC).", "Together these used 95 vCPU-minutes."]}}